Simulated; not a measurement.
{"material": "amorphous SiO₂/largely crystalline HfO₂ with an oxide layer of 50% Sc and 50% V", "family": "dipole layers between amorphous silica and largely crystalline hafnia", "design": {"dopant": "Sc", "codopant": "V", "share": 50}, "added_cations_1e14_per_cm2": {"Sc": 3.63, "V": 3.63}, "method": "Learned potentials made this structure. NEP89 quenched the two films, and PET-MAD relaxed them, and then, with every mass set to 25 u, melted the middle of the stack at 5000 K, held it at 3200 K for 4.5 ps, cooled it to 1400 K in 9 ps and then to 100 K, and relaxed it. r²SCAN at 500 eV (PAW, Γ point, dipole correction) then relaxed it for up to 12 steps, towards 0.12 eV/Å. Atoms tagged 0 stayed where the potentials put them, and those tagged 2 moved as one body. The undoped stacks' and crystalline oxides' values were calculated beforehand in the DFT code, with the same PAW files. A threshold shift is the vacuum step of a blank, which is the same stack with a layer of HfO₂, less this stack's.", "check_against_measurements": "This method missed its check: for six elements, differences between mean shifts were 0.32 V off, where 0.25 was allowed and predicting no change gives 0.44. That supports a large change's direction, and not its size. The other quantities are unchecked. Measured with Sc alone, in other stacks: −0.05 V for a whole film of its oxide, with fixed charge taken out (Adachi et al., ECS Transactions 11(4), 157, 2007). No measured shift was compared for V.", "limits": "There is no silicon channel, gate metal or fixed charge, and the layer was put at the interface by hand. The potentials have no explicit long-range electrostatics. PET-MAD's energies favour large dipoles more than r²SCAN's do, so it probably exaggerates differences between layers. The slab's free faces can set its gap. The melt's height is fixed by an assumed volume for each oxide, which the added thickness mostly repeats.", "note": "This is one small glass. Its step scatters from glass to glass by 0.6 to 1.2 V, depending on the layer, so only the mean of many is a prediction. A state's shares are as the DFT code divides it among the atoms, and another division would give other shares.", "zero_of_the_shifts": "The blank only adds HfO₂ to HfO₂, which should shift nothing, yet its vacuum step lies 0.26 ± 0.05 V from that of the stack with no layer, for an unknown cause. So the zero of these shifts is unsure by about that much, and those from the blank were mostly more negative than the measured ones. This layer's mean shift is negative from the blank and positive from the stack with no layer, so the calculation doesn't show which way it moves a threshold.", "threshold_shift_of_all_cells_V": {"mean": -0.174, "standard_error": 0.071, "cells": 126, "mean_from_the_stack_with_no_layer": 0.092}, "r2SCAN": {"vacuum_step_hafnia_less_silica_eV": -1.164, "slab_gap_eV": 2.16, "highest_filled_state_shares": {"O": 0.95, "Si": 0.0, "Hf": 0.05, "Sc": 0.0, "V": 0.0}, "lowest_empty_state_shares": {"O": 0.28, "Si": 0.0, "Hf": 0.03, "Sc": 0.01, "V": 0.67}, "threshold_shift_V": 0.062, "largest_force_left_eV_per_angstrom": 0.117, "dopants": {"Sc": {"effective_coordination_number": 4.38, "oxygen_bond_angstrom": 2.037, "share_of_its_oxygens_on_Si": 0.26, "share_of_its_oxygens_on_Hf": 0.63}, "V": {"effective_coordination_number": 3.9, "oxygen_bond_angstrom": 1.707, "share_of_its_oxygens_on_Si": 0.19, "share_of_its_oxygens_on_Hf": 0.62}}, "Si_O_Si_bridges": 44, "oxygens_on_one_Si": 8, "O_O_bonds": 0}, "structure_from_the_learned_potentials": {"cell_angstrom": [10.5, 10.5, 29.0], "elements": "O Si O Si O O Si Si O Si O Si O O O O Si O O O O Si Si O O O Si O O O O O Si O O O O Si O O O O Si O O Si Si Si O O O Si O O Si O O O O O O Si Si O O O O O Si Si Si Si O O O O O Hf O Hf O Hf O O O O Hf O O O Hf O O O Hf Hf O O O O O Hf O O O Hf O O O O O Hf Hf Hf Hf Hf Hf O O Hf O O O O Hf Hf O Hf O O Hf O Hf O O O O Hf Hf Hf O O O O O Sc Sc V V O O O V O O O O Sc O O O O O V O O Sc O", "tags": "110001111000001110101000011001101010100010010100000011001001111111111100121211121111221212211211111221221222122112122122212212122222111122121211111111111111111111111111", "positions_angstrom": [[2.618, 1.388, 11.497], [8.408, 4.273, 9.904], [5.775, 4.204, 5.346], [0.482, 7.724, 5.989], [7.397, 4.171, 7.356], [3.063, 3.438, 9.637], [5.486, 0.048, 10.653], [1.404, 0.29, 11.693], [10.302, 5.387, 12.481], [7.151, 4.893, 5.909], [1.87, 5.605, 8.224], [2.647, 4.184, 8.235], [4.549, 8.046, 6.247], [10.038, 4.964, 7.22], [7.489, 2.952, 9.366], [7.153, 5.255, 10.111], [6.516, 6.618, 9.568], [0.224, 9.252, 5.444], [7.783, 7.612, 9.33], [6.677, 8.81, 7.36], [4.96, 1.578, 10.289], [1.114, 0.074, 5.897], [10.056, 5.0, 5.589], [2.691, 8.866, 8.15], [0.391, 0.531, 7.265], [9.717, 6.945, 14.518], [3.683, 5.202, 13.093], [0.072, 7.45, 7.564], [1.223, 1.496, 5.116], [0.815, 3.344, 10.974], [10.461, 1.042, 11.825], [8.544, 4.627, 5.085], [2.843, 9.829, 9.42], [0.797, 4.043, 5.109], [3.777, 4.053, 14.2], [3.434, 2.932, 5.4], [6.785, 10.115, 9.725], [5.918, 7.465, 6.878], [4.088, 4.281, 7.499], [10.306, 6.548, 5.107], [5.56, 7.958, 13.374], [8.363, 1.619, 7.45], [0.286, 5.98, 8.245], [2.514, 4.949, 11.99], [2.669, 10.062, 5.95], [9.071, 5.956, 13.392], [9.507, 0.617, 8.073], [7.537, 9.067, 8.705], [5.611, 6.534, 8.17], [2.092, 7.518, 5.937], [8.942, 9.605, 8.177], [4.738, 3.371, 6.303], [8.904, 3.336, 11.168], [9.942, 1.457, 9.426], [7.131, 2.637, 7.84], [1.788, 3.089, 7.362], [9.748, 5.313, 9.495], [5.706, 2.26, 7.073], [6.842, 6.506, 5.941], [7.77, 6.582, 12.58], [4.248, 9.562, 10.184], [10.094, 2.28, 10.816], [6.136, 6.822, 12.4], [5.761, 7.231, 10.856], [5.199, 5.496, 12.624], [1.6, 9.692, 10.496], [5.714, 10.488, 12.242], [2.832, 0.89, 8.954], [3.376, 1.923, 10.1], [1.033, 4.291, 12.296], [1.808, 2.898, 5.725], [3.081, 8.616, 6.585], [8.905, 0.195, 20.294], [2.021, 9.031, 23.911], [1.13, 9.073, 15.664], [5.521, 9.029, 23.907], [5.531, 5.306, 20.28], [0.198, 6.692, 19.847], [9.205, 8.101, 19.858], [3.772, 2.632, 23.473], [1.852, 3.236, 16.745], [2.409, 9.072, 17.422], [6.559, 4.215, 16.501], [1.928, 6.939, 16.473], [3.774, 4.101, 22.082], [7.273, 4.1, 22.092], [3.53, 1.084, 19.808], [2.03, 6.588, 23.856], [1.203, 8.218, 18.86], [0.271, 4.104, 22.095], [7.27, 2.627, 23.478], [3.836, 8.721, 15.652], [5.54, 0.606, 20.122], [9.02, 6.587, 23.863], [2.057, 4.256, 18.532], [10.23, 9.765, 19.054], [6.39, 9.435, 15.632], [5.539, 7.994, 20.322], [2.059, 5.716, 20.207], [2.025, 3.78, 23.903], [7.275, 1.375, 21.892], [5.682, 7.841, 16.885], [3.779, 6.629, 21.897], [0.264, 1.378, 21.897], [9.26, 3.11, 16.672], [5.524, 5.218, 22.38], [0.269, 9.35, 22.098], [7.274, 6.628, 21.901], [4.479, 6.212, 16.016], [3.77, 9.349, 22.091], [9.019, 3.778, 23.911], [9.13, 4.2, 18.35], [0.239, 1.948, 17.127], [3.772, 7.88, 23.484], [4.087, 6.678, 19.806], [0.271, 7.883, 23.491], [9.021, 5.219, 22.387], [2.037, 10.443, 20.264], [5.522, 1.335, 23.843], [7.271, 7.88, 23.487], [3.77, 1.374, 21.892], [2.809, 2.844, 19.641], [7.273, 9.347, 22.093], [5.523, 6.585, 23.857], [8.056, 9.92, 16.676], [0.27, 2.631, 23.481], [0.2, 3.038, 18.846], [5.522, 10.463, 22.374], [0.273, 6.63, 21.906], [9.019, 9.031, 23.915], [2.02, 10.467, 22.38], [5.519, 3.777, 23.904], [7.241, 7.274, 19.801], [3.971, 7.987, 18.173], [3.802, 5.199, 18.337], [8.964, 5.508, 20.083], [2.019, 1.339, 23.848], [9.02, 10.467, 22.381], [7.35, 1.239, 19.555], [2.024, 5.22, 22.381], [1.136, 0.163, 17.82], [9.017, 1.336, 23.854], [7.444, 3.18, 19.102], [6.356, 6.352, 18.193], [3.808, 0.146, 17.835], [10.327, 7.065, 16.36], [5.664, 4.402, 18.392], [4.943, 1.185, 16.935], [3.254, 7.064, 15.377], [1.068, 1.195, 15.27], [4.422, 1.167, 15.314], [2.995, 6.587, 13.763], [7.597, 5.277, 15.758], [7.064, 8.762, 18.092], [1.157, 3.413, 13.642], [0.375, 5.553, 18.179], [4.665, 2.631, 17.69], [2.522, 2.785, 14.862], [1.434, 10.003, 13.126], [8.799, 5.745, 16.966], [9.08, 0.696, 17.928], [6.603, 0.87, 17.468], [8.34, 4.739, 14.268], [0.495, 10.229, 14.632], [9.314, 10.256, 14.956], [6.877, 6.777, 15.535], [5.249, 9.728, 13.974], [9.567, 8.703, 17.284]]}, "structure_after_r2SCAN": {"cell_angstrom": [10.5, 10.5, 29.0], "elements": "O Si O Si O O Si Si O Si O Si O O O O Si O O O O Si Si O O O Si O O O O O Si O O O O Si O O O O Si O O Si Si Si O O O Si O O Si O O O O O O Si Si O O O O O Si Si Si Si O O O O O Hf O Hf O Hf O O O O Hf O O O Hf O O O Hf Hf O O O O O Hf O O O Hf O O O O O Hf Hf Hf Hf Hf Hf O O Hf O O O O Hf Hf O Hf O O Hf O Hf O O O O Hf Hf Hf O O O O O Sc Sc V V O O O V O O O O Sc O O O O O V O O Sc O", "tags": "110001111000001110101000011001101010100010010100000011001001111111111100121211121111221212211211111221221222122112122122212212122222111122121211111111111111111111111111", "positions_angstrom": [[2.67, 1.377, 11.475], [8.44, 4.266, 9.902], [5.775, 4.204, 5.346], [0.482, 7.724, 5.989], [7.397, 4.171, 7.356], [3.097, 3.432, 9.623], [5.508, 0.027, 10.668], [1.452, 0.285, 11.66], [10.503, 5.37, 12.447], [7.151, 4.893, 5.909], [1.87, 5.605, 8.224], [2.647, 4.184, 8.235], [4.549, 8.046, 6.247], [10.038, 4.964, 7.22], [7.517, 2.948, 9.365], [7.185, 5.248, 10.09], [6.544, 6.61, 9.557], [0.224, 9.252, 5.444], [7.806, 7.6, 9.288], [6.677, 8.81, 7.36], [5.007, 1.568, 10.307], [1.114, 0.074, 5.897], [10.056, 5.0, 5.589], [2.691, 8.866, 8.15], [0.391, 0.531, 7.265], [9.908, 6.878, 14.503], [3.884, 5.11, 13.026], [0.072, 7.45, 7.564], [1.223, 1.496, 5.116], [0.888, 3.311, 10.968], [10.517, 1.04, 11.829], [8.544, 4.627, 5.085], [2.875, 9.838, 9.402], [0.797, 4.043, 5.109], [3.989, 3.95, 14.117], [3.434, 2.932, 5.4], [6.801, 10.104, 9.73], [5.918, 7.465, 6.878], [4.088, 4.281, 7.499], [10.306, 6.548, 5.107], [5.778, 7.863, 13.428], [8.363, 1.619, 7.45], [0.286, 5.98, 8.245], [2.692, 4.867, 11.943], [2.669, 10.062, 5.95], [9.265, 5.908, 13.36], [9.507, 0.617, 8.073], [7.537, 9.067, 8.705], [5.611, 6.534, 8.17], [2.092, 7.518, 5.937], [8.942, 9.605, 8.177], [4.738, 3.371, 6.303], [8.961, 3.341, 11.164], [9.956, 1.452, 9.428], [7.131, 2.637, 7.84], [1.788, 3.089, 7.362], [9.773, 5.31, 9.495], [5.706, 2.26, 7.073], [6.842, 6.506, 5.941], [7.953, 6.516, 12.55], [4.266, 9.555, 10.186], [10.143, 2.274, 10.814], [6.316, 6.763, 12.393], [5.867, 7.238, 10.884], [5.401, 5.415, 12.569], [1.606, 9.719, 10.439], [5.766, 10.425, 12.248], [2.904, 0.896, 8.926], [3.429, 1.921, 10.084], [1.198, 4.244, 12.278], [1.808, 2.898, 5.725], [3.081, 8.616, 6.585], [9.245, 0.088, 20.268], [2.362, 8.935, 23.882], [1.436, 8.997, 15.615], [5.863, 8.933, 23.878], [5.862, 5.175, 20.253], [0.536, 6.583, 19.811], [9.557, 7.999, 19.836], [4.114, 2.535, 23.444], [2.177, 3.118, 16.716], [2.726, 8.956, 17.397], [6.869, 4.069, 16.483], [2.234, 6.858, 16.435], [4.116, 4.005, 22.053], [7.615, 4.004, 22.062], [3.874, 0.984, 19.782], [2.372, 6.492, 23.826], [1.55, 8.106, 18.848], [0.612, 4.008, 22.065], [7.612, 2.531, 23.448], [4.113, 8.638, 15.621], [5.885, 0.492, 20.107], [9.362, 6.491, 23.833], [2.383, 4.143, 18.506], [10.583, 9.663, 19.051], [6.672, 9.328, 15.66], [5.881, 7.856, 20.286], [2.39, 5.591, 20.174], [2.366, 3.684, 23.874], [7.617, 1.278, 21.862], [5.993, 7.714, 16.877], [4.121, 6.533, 21.867], [0.605, 1.282, 21.867], [9.572, 3.0, 16.655], [5.866, 5.122, 22.35], [0.61, 9.253, 22.068], [7.616, 6.531, 21.871], [4.762, 6.111, 15.949], [4.111, 9.253, 22.061], [9.361, 3.682, 23.882], [9.444, 4.095, 18.325], [0.551, 1.843, 17.112], [4.114, 7.784, 23.454], [4.43, 6.554, 19.773], [0.612, 7.786, 23.461], [9.363, 5.123, 22.357], [2.382, 10.337, 20.222], [5.864, 1.239, 23.814], [7.613, 7.783, 23.458], [4.112, 1.278, 21.862], [3.109, 2.725, 19.612], [7.615, 9.25, 22.063], [5.864, 6.489, 23.827], [8.377, 9.788, 16.684], [0.611, 2.535, 23.452], [0.509, 2.944, 18.82], [5.864, 10.367, 22.344], [0.615, 6.534, 21.876], [9.361, 8.934, 23.886], [2.361, 10.37, 22.35], [5.86, 3.681, 23.874], [7.59, 7.153, 19.773], [4.294, 7.857, 18.141], [4.134, 5.068, 18.301], [9.293, 5.412, 20.05], [2.361, 1.243, 23.818], [9.361, 10.371, 22.351], [7.688, 1.137, 19.557], [2.366, 5.124, 22.352], [1.475, 0.055, 17.775], [9.359, 1.24, 23.825], [7.772, 3.07, 19.087], [6.664, 6.222, 18.172], [4.159, 0.005, 17.82], [10.62, 6.943, 16.33], [5.986, 4.261, 18.378], [5.284, 1.048, 16.929], [3.547, 6.981, 15.317], [1.298, 1.11, 15.224], [4.742, 1.053, 15.314], [3.229, 6.498, 13.712], [7.887, 5.154, 15.737], [7.406, 8.606, 18.075], [1.339, 3.388, 13.637], [0.7, 5.453, 18.13], [4.993, 2.467, 17.739], [2.741, 2.693, 14.802], [1.565, 9.945, 13.055], [9.096, 5.63, 16.938], [9.423, 0.568, 17.906], [6.946, 0.752, 17.468], [8.58, 4.648, 14.214], [0.728, 10.127, 14.609], [9.56, 10.118, 14.937], [7.159, 6.642, 15.508], [5.492, 9.653, 14.02], [9.906, 8.577, 17.263]]}, "run_times": ["melt and quench of 2 cells with the learned potential PET-MAD, 64 runs (168 atoms): 1,994 to 5,073 s each on 4 vCPUs (AMD EPYC, Intel Xeon).", "r²SCAN relaxation, 128 runs (168 atoms): 128 to 999 s each on 16 vCPUs (AMD EPYC, Intel Xeon).", "HSE06 single point, 4 runs (168 atoms): 721 to 1,553 s each on 16 vCPUs (AMD EPYC, Intel Xeon)."]}